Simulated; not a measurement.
{"formula": "C5H4BaN2O5", "space_group": "P-1", "property": "spin–orbit splittings at the band edges", "method": {"name": "r²SCAN with spin–orbit coupling", "program": "dft", "known_error": "In our tests on 11 semiconductors with no atom heavier than tellurium, r²SCAN's split-off energies were typically 5% under the measured ones (in Carrier and Wei, arXiv:cond-mat/0403409), while its gaps are usually too narrow, and its spin splittings have had only one test against measurement (Sakano et al., arXiv:1205.3005)."}, "notes": ["The bands, and so the gap, were made self-consistent with spin–orbit coupling, with no atom moved.", "The crystal has an inversion, which with time reversal keeps every level twofold, so no band's spins are split.", "Coordinates of k are in the reciprocal axes of the conventional cell.", "The remaining notes are on the crystal's structure and ground state.", "The gap in r²SCAN+rVV10 is typically 20 to 30% too narrow, by our tests."], "values": {"r²SCAN_gap_without_the_coupling_eV": 4.0, "r²SCAN_gap_with_the_coupling_eV": 4.0, "valence_top_at": "near k = (0.42, 0.17, 0.58)", "conduction_bottom_at": "zone-boundary point k = (0.5, 0.5, 0.5)", "valence_spin_splitting_meV": 0, "valence_spin_splitting_coefficient_α_eV_Å": 0, "conduction_spin_splitting_meV": 0, "conduction_spin_splitting_coefficient_α_eV_Å": 0}, "structure": {"cell": {"a": 6.972, "b": 9.753, "c": 11.356, "alpha": 75.06, "beta": 74.82, "gamma": 86.28}, "sites": [["Ba", "2i", 0.1177, 0.3195, 0.1549], ["Ba", "2i", 0.3838, 0.5575, 0.3526], ["C", "2i", 0.0509, 0.2573, 0.4933], ["C", "2i", 0.1525, 0.6711, 0.0816], ["C", "2i", 0.1665, 0.1268, 0.4859], ["C", "2i", 0.1809, 0.0125, 0.5862], ["C", "2i", 0.1907, 0.8257, 0.0502], ["C", "2i", 0.2653, 0.9218, 0.9363], ["C", "2i", 0.2773, 0.0503, 0.9679], ["C", "2i", 0.2928, 0.9133, 0.5307], ["C", "2i", 0.3488, 0.7695, 0.5928], ["C", "2i", 0.3604, 0.1871, 0.881], ["O", "2i", 0.0612, 0.7368, 0.4013], ["O", "2i", 0.0698, 0.3562, 0.3933], ["O", "2i", 0.1344, 0.6168, 0.9957], ["O", "2i", 0.1421, 0.6018, 0.1931], ["O", "2i", 0.2288, 0.4485, 0.617], ["O", "2i", 0.2746, 0.7312, 0.711], ["O", "2i", 0.3466, 0.2965, 0.9231], ["O", "2i", 0.4428, 0.1847, 0.7685], ["O", "2i", 0.4604, 0.6966, 0.5267], ["O", "2i", 0.4808, 0.4168, 0.1555], ["N", "2i", 0.1625, 0.8983, 0.1406], ["N", "2i", 0.2119, 0.035, 0.0931], ["N", "2i", 0.2644, 0.1012, 0.3745], ["N", "2i", 0.3392, 0.9714, 0.4044], ["H", "2i", 0.117, 0.8554, 0.2361], ["H", "2i", 0.1209, 0.0026, 0.6856], ["H", "2i", 0.1221, 0.5195, 0.6225], ["H", "2i", 0.1558, 0.3599, 0.6489], ["H", "2i", 0.3092, 0.9, 0.8446], ["H", "2i", 0.4229, 0.9257, 0.3354], ["H", "2i", 0.449, 0.4976, 0.898], ["H", "2i", 0.4161, 0.6433, 0.8116]], "relaxed_in": "r²SCAN+rVV10", "starting_structure": "a measured one from the Crystallography Open Database"}, "ground_state": {"method": "r²SCAN+rVV10", "program": "dft", "energy_above_hull_meV_per_atom": 152, "magnetic_order": "none"}, "notes_on_the_results": {"notes": ["Without the coupling, neither edge is a threefold level that lies clear of the other bands, so no split-off energy is given."]}, "run_times": {"this_property": ["r²SCAN single point, 2 runs (68 atoms): 10 s (18 k-points) and 26 s (60 k-points) on 16 vCPUs (AMD EPYC).", "r²SCAN single point with band energies, 2 runs (68 atoms, 18 k-points): 34 s (bands at 45 k-points) and 66 s (bands at 87 k-points) on 16 vCPUs (AMD EPYC).", "r²SCAN+SOC single point with band energies (68 atoms, 18 k-points, with a search for the band edges over many further k-points): 53 s on 16 vCPUs (AMD EPYC).", "Together these used 50 vCPU-minutes."]}}